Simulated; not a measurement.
{"material": "amorphous SiO₂/largely crystalline HfO₂ with an oxide layer of 50% Ga and 50% Zr", "family": "dipole layers between amorphous silica and largely crystalline hafnia", "design": {"dopant": "Zr", "codopant": "Ga", "share": 50}, "added_cations_1e14_per_cm2": {"Ga": 3.63, "Zr": 3.63}, "method": "Learned potentials made this structure. NEP89 quenched the two films, and PET-MAD relaxed them, and then, with every mass set to 25 u, melted the middle of the stack at 5000 K, held it at 3200 K for 4.5 ps, cooled it to 1400 K in 9 ps and then to 100 K, and relaxed it. r²SCAN at 500 eV (PAW, Γ point, dipole correction) then relaxed it for up to 12 steps, towards 0.12 eV/Å. Atoms tagged 0 stayed where the potentials put them, and those tagged 2 moved as one body. The undoped stacks' and crystalline oxides' values were calculated beforehand in the DFT code, with the same PAW files. A threshold shift is the vacuum step of a blank, which is the same stack with a layer of HfO₂, less this stack's.", "check_against_measurements": "This method missed its check: for six elements, differences between mean shifts were 0.32 V off, where 0.25 was allowed and predicting no change gives 0.44. That supports a large change's direction, and not its size. The other quantities are unchecked. No measured shift was compared for Ga. No measured shift was compared for Zr.", "limits": "There is no silicon channel, gate metal or fixed charge, and the layer was put at the interface by hand. The potentials have no explicit long-range electrostatics. PET-MAD's energies favour large dipoles more than r²SCAN's do, so it probably exaggerates differences between layers. The slab's free faces can set its gap. The melt's height is fixed by an assumed volume for each oxide, which the added thickness mostly repeats.", "note": "This is one small glass. Its step scatters from glass to glass by 0.6 to 1.2 V, depending on the layer, so only the mean of many is a prediction. A state's shares are as the DFT code divides it among the atoms, and another division would give other shares.", "zero_of_the_shifts": "The blank only adds HfO₂ to HfO₂, which should shift nothing, yet its vacuum step lies 0.26 ± 0.05 V from that of the stack with no layer, for an unknown cause. So the zero of these shifts is unsure by about that much, and those from the blank were mostly more negative than the measured ones.", "threshold_shift_of_all_cells_V": {"mean": 0.006, "standard_error": 0.062, "cells": 125, "mean_from_the_stack_with_no_layer": 0.278}, "r2SCAN": {"vacuum_step_hafnia_less_silica_eV": -1.715, "slab_gap_eV": 4.232, "highest_filled_state_shares": {"O": 0.93, "Si": 0.01, "Hf": 0.04, "Zr": 0.01, "Ga": 0.01}, "lowest_empty_state_shares": {"O": 0.39, "Si": 0.01, "Hf": 0.25, "Zr": 0.34, "Ga": 0.02}, "threshold_shift_V": 0.107, "largest_force_left_eV_per_angstrom": 0.79, "dopants": {"Ga": {"effective_coordination_number": 3.94, "oxygen_bond_angstrom": 1.841, "share_of_its_oxygens_on_Si": 0.4, "share_of_its_oxygens_on_Hf": 0.6}, "Zr": {"effective_coordination_number": 5.29, "oxygen_bond_angstrom": 2.105, "share_of_its_oxygens_on_Si": 0.22, "share_of_its_oxygens_on_Hf": 1.0}}, "Si_O_Si_bridges": 41, "oxygens_on_one_Si": 14, "O_O_bonds": 0}, "structure_from_the_learned_potentials": {"cell_angstrom": [10.5, 10.5, 29.0], "elements": "O O O Si O Si O Si O O O Si Si O Si O Si O O Si O O O Si Si O O O Si Si O Si O Si O Si O Si O Si O O Si O Si O O O O Si O O O O O O O O O O Si O Si O Si O O O O O Si O Hf Hf O Hf O O O O O O Hf O Hf Hf O Hf O Hf O O O O O Hf Hf Hf O O Hf O Hf O O O O Hf Hf O O O Hf O O O Hf O O Hf O O O Hf O O O O O O Hf O Hf O O O Hf O O Hf O O Hf O O O O Zr O O O Zr O Zr O Ga O O Ga O Ga Zr Ga O O O", "tags": "1110100110100011111010010000001110010101011001001011010100111100100011102221121221221211112211121112121211212121221211222122212121112122121212211111111111111111111111", "positions_angstrom": [[2.531, 5.887, 10.121], [5.184, 2.482, 11.466], [4.406, 0.43, 9.969], [3.048, 6.274, 8.664], [6.143, 6.099, 10.157], [3.704, 4.766, 6.199], [3.866, 1.414, 7.71], [4.644, 0.986, 11.474], [5.341, 5.977, 16.498], [5.513, 8.206, 5.584], [7.561, 5.775, 12.41], [8.765, 9.824, 6.517], [5.03, 0.634, 8.526], [2.208, 0.648, 5.761], [5.255, 8.851, 11.846], [8.553, 8.749, 12.329], [5.65, 7.366, 9.238], [9.931, 9.369, 9.931], [8.408, 1.588, 10.096], [8.962, 6.721, 6.708], [3.596, 4.938, 12.292], [8.94, 5.704, 7.988], [10.147, 10.12, 5.673], [0.575, 6.64, 13.028], [7.987, 1.631, 8.504], [7.657, 6.452, 5.738], [0.04, 3.918, 9.145], [5.44, 9.821, 7.635], [5.764, 9.775, 6.028], [8.961, 4.293, 8.785], [5.845, 8.586, 10.307], [9.5, 8.302, 11.105], [0.712, 1.34, 9.398], [3.611, 1.467, 6.109], [2.461, 5.691, 5.596], [8.123, 0.332, 16.806], [8.666, 0.412, 7.707], [8.911, 1.963, 11.613], [1.766, 6.825, 7.843], [0.755, 10.199, 9.38], [6.324, 6.992, 7.782], [8.142, 4.485, 10.157], [2.314, 4.854, 11.328], [6.371, 1.542, 8.577], [6.106, 6.777, 6.176], [1.786, 9.842, 10.592], [8.414, 3.063, 7.855], [5.112, 5.533, 5.773], [3.193, 0.864, 12.23], [1.471, 6.856, 6.234], [8.664, 7.076, 10.386], [0.351, 7.719, 11.83], [4.819, 0.511, 5.433], [5.117, 9.112, 18.031], [8.879, 8.308, 7.113], [7.899, 2.822, 12.514], [3.632, 4.993, 7.82], [3.628, 3.132, 5.787], [1.068, 5.291, 12.268], [10.285, 2.806, 11.44], [2.433, 9.906, 12.08], [3.611, 8.78, 12.047], [1.202, 9.896, 6.179], [1.726, 8.403, 5.7], [7.63, 5.89, 10.77], [1.096, 9.805, 7.784], [4.09, 7.516, 8.863], [7.354, 10.024, 5.7], [0.519, 10.295, 16.126], [2.124, 3.38, 10.642], [0.696, 2.802, 10.123], [10.402, 6.494, 5.966], [4.233, 9.324, 23.133], [9.49, 9.319, 23.146], [5.38, 0.571, 23.567], [3.044, 2.324, 19.443], [4.472, 7.27, 19.557], [0.453, 2.319, 21.749], [9.276, 3.691, 18.978], [5.705, 5.823, 21.748], [5.376, 4.074, 23.563], [4.558, 2.442, 16.352], [4.229, 5.82, 23.133], [8.236, 2.319, 21.562], [4.929, 0.344, 16.862], [1.571, 0.571, 22.031], [5.661, 9.485, 15.607], [5.813, 4.135, 16.118], [7.904, 6.477, 17.488], [8.15, 5.686, 19.324], [0.456, 9.321, 21.75], [8.231, 5.822, 21.562], [1.559, 0.755, 19.874], [7.146, 0.544, 19.888], [4.029, 0.709, 18.812], [1.565, 7.57, 22.027], [3.378, 5.673, 19.523], [0.508, 4.351, 18.286], [7.368, 7.565, 19.871], [2.939, 0.576, 23.506], [10.329, 0.58, 14.217], [0.133, 7.565, 23.561], [9.133, 6.184, 15.857], [5.375, 7.571, 23.564], [2.185, 5.663, 17.906], [1.917, 7.549, 19.863], [8.194, 0.571, 23.524], [3.549, 9.021, 19.365], [4.23, 2.32, 23.135], [2.956, 4.276, 15.339], [2.978, 5.817, 21.544], [6.956, 4.163, 19.999], [1.567, 4.069, 22.028], [2.984, 9.332, 21.546], [1.477, 9.84, 13.467], [5.711, 9.324, 21.754], [8.134, 9.345, 19.421], [6.792, 1.174, 17.212], [2.936, 4.072, 23.502], [9.487, 2.316, 23.145], [0.45, 5.818, 21.745], [10.146, 6.107, 18.96], [8.19, 7.572, 23.519], [6.821, 4.072, 22.044], [0.132, 4.068, 23.563], [6.987, 3.672, 17.585], [2.983, 2.319, 21.545], [9.16, 0.964, 17.996], [2.936, 7.573, 23.496], [7.689, 7.515, 15.129], [0.644, 0.241, 18.156], [9.74, 6.348, 13.9], [9.485, 5.817, 23.144], [2.08, 9.252, 17.928], [8.189, 4.07, 23.518], [8.239, 9.329, 21.563], [2.115, 5.988, 15.873], [0.137, 0.568, 23.566], [10.107, 9.153, 18.991], [6.825, 0.572, 22.048], [1.636, 2.378, 17.712], [5.71, 2.321, 21.755], [6.82, 7.572, 22.045], [0.239, 4.859, 16.34], [7.915, 4.646, 15.271], [8.635, 0.561, 15.326], [3.266, 7.618, 16.113], [6.158, 7.858, 16.605], [5.656, 10.413, 12.145], [9.416, 0.714, 12.499], [4.222, 3.892, 19.194], [7.619, 2.479, 19.004], [0.502, 7.468, 16.544], [2.038, 9.018, 15.533], [1.666, 7.128, 14.153], [0.684, 7.641, 18.44], [5.837, 3.946, 14.03], [1.712, 4.032, 19.918], [7.658, 4.253, 13.516], [5.833, 7.821, 12.901], [7.568, 7.605, 13.318], [2.497, 2.386, 15.792], [4.816, 3.759, 12.603], [7.832, 9.302, 17.366], [3.132, 0.319, 15.8], [0.963, 2.108, 14.561]]}, "structure_after_r2SCAN": {"cell_angstrom": [10.5, 10.5, 29.0], "elements": "O O O Si O Si O Si O O O Si Si O Si O Si O O Si O O O Si Si O O O Si Si O Si O Si O Si O Si O Si O O Si O Si O O O O Si O O O O O O O O O O Si O Si O Si O O O O O Si O Hf Hf O Hf O O O O O O Hf O Hf Hf O Hf O Hf O O O O O Hf Hf Hf O O Hf O Hf O O O O Hf Hf O O O Hf O O O Hf O O Hf O O O Hf O O O O O O Hf O Hf O O O Hf O O Hf O O Hf O O O O Zr O O O Zr O Zr O Ga O O Ga O Ga Zr Ga O O O", "tags": "1110100110100011111010010000001110010101011001001011010100111100100011102221121221221211112211121112121211212121221211222122212121112122121212211111111111111111111111", "positions_angstrom": [[2.539, 5.81, 10.088], [5.028, 2.432, 11.895], [4.455, 0.518, 10.01], [3.048, 6.274, 8.664], [6.086, 6.117, 10.167], [3.704, 4.766, 6.199], [3.866, 1.414, 7.71], [4.689, 0.935, 11.564], [5.477, 5.121, 16.867], [5.513, 8.206, 5.584], [7.596, 5.555, 12.387], [8.765, 9.824, 6.517], [5.03, 0.634, 8.526], [2.208, 0.648, 5.761], [5.539, 8.825, 11.697], [9.103, 8.537, 12.557], [5.658, 7.371, 9.205], [10.04, 9.234, 9.95], [8.466, 1.503, 10.037], [8.962, 6.721, 6.708], [3.728, 4.89, 12.148], [8.94, 5.704, 7.988], [10.147, 10.12, 5.673], [0.712, 6.283, 12.767], [7.987, 1.631, 8.504], [7.657, 6.452, 5.738], [0.04, 3.918, 9.145], [5.44, 9.821, 7.635], [5.764, 9.775, 6.028], [8.961, 4.293, 8.785], [6.017, 8.661, 10.122], [9.677, 8.114, 11.074], [0.716, 1.25, 9.444], [3.611, 1.467, 6.109], [2.461, 5.691, 5.596], [8.383, -0.522, 16.489], [8.666, 0.412, 7.707], [8.997, 1.8, 11.539], [1.766, 6.825, 7.843], [0.819, 10.122, 9.374], [6.324, 6.992, 7.782], [8.093, 4.462, 10.119], [2.469, 4.664, 11.201], [6.371, 1.542, 8.577], [6.106, 6.777, 6.176], [1.955, 9.674, 10.455], [8.414, 3.063, 7.855], [5.112, 5.533, 5.773], [3.264, 0.564, 12.319], [1.471, 6.856, 6.234], [8.554, 7.081, 10.502], [0.51, 7.293, 11.513], [4.819, 0.511, 5.433], [5.487, 8.392, 17.743], [8.879, 8.308, 7.113], [7.866, 2.439, 12.447], [3.632, 4.993, 7.82], [3.628, 3.132, 5.787], [1.153, 4.886, 12.127], [10.286, 2.767, 11.399], [2.647, 9.588, 11.913], [3.91, 8.572, 11.848], [1.202, 9.896, 6.179], [1.726, 8.403, 5.7], [7.548, 5.828, 10.777], [1.096, 9.805, 7.784], [4.09, 7.516, 8.863], [7.354, 10.024, 5.7], [0.773, 9.453, 15.784], [2.216, 3.216, 10.488], [0.709, 2.753, 10.081], [10.402, 6.494, 5.966], [4.72, 8.51, 22.715], [9.977, 8.506, 22.727], [5.867, -0.242, 23.149], [3.447, 1.566, 19.012], [4.87, 6.569, 19.29], [0.941, 1.506, 21.33], [9.77, 2.87, 18.611], [6.192, 5.009, 21.33], [5.863, 3.26, 23.144], [4.79, 1.756, 16.099], [4.716, 5.007, 22.714], [8.723, 1.506, 21.144], [5.238, -0.396, 16.517], [2.058, -0.242, 21.612], [5.919, 8.683, 15.348], [6.048, 3.385, 16.142], [8.214, 5.674, 17.193], [8.62, 4.861, 18.962], [0.944, 8.507, 21.332], [8.718, 5.009, 21.143], [1.998, -0.066, 19.468], [7.604, -0.279, 19.516], [4.422, -0.062, 18.461], [2.053, 6.756, 21.608], [3.908, 4.908, 18.992], [0.949, 3.552, 17.834], [7.812, 6.741, 19.506], [3.427, -0.238, 23.088], [10.388, -0.243, 13.828], [0.62, 6.752, 23.142], [9.402, 5.452, 15.558], [5.862, 6.758, 23.145], [2.664, 4.766, 17.384], [2.352, 6.739, 19.409], [8.681, -0.242, 23.105], [3.907, 8.285, 19.013], [4.717, 1.507, 22.717], [3.174, 3.466, 14.581], [3.466, 5.004, 21.125], [7.417, 3.348, 19.595], [2.054, 3.256, 21.61], [3.472, 8.518, 21.127], [1.653, 9.241, 13.183], [6.198, 8.51, 21.335], [8.565, 8.514, 19.05], [7.088, 0.35, 16.922], [3.423, 3.259, 23.083], [9.975, 1.503, 22.727], [0.938, 5.004, 21.327], [10.585, 5.311, 18.527], [8.678, 6.758, 23.1], [7.308, 3.258, 21.626], [0.62, 3.254, 23.144], [7.531, 2.801, 17.205], [3.47, 1.505, 21.126], [9.502, 0.126, 17.59], [3.424, 6.76, 23.077], [7.779, 6.741, 14.969], [1.016, -0.523, 17.737], [9.902, 6.12, 13.69], [9.972, 5.004, 22.726], [2.494, 8.532, 17.497], [8.677, 3.257, 23.1], [8.727, 8.515, 21.144], [2.418, 5.268, 15.417], [0.624, -0.245, 23.147], [10.52, 8.364, 18.604], [7.312, -0.241, 21.629], [1.99, 1.583, 17.278], [6.197, 1.508, 21.336], [7.307, 6.759, 21.627], [0.595, 4.15, 15.919], [8.324, 3.957, 14.994], [8.775, -0.369, 14.973], [3.655, 6.804, 15.676], [6.353, 7.05, 16.433], [5.802, 10.382, 12.101], [9.635, 0.496, 12.232], [4.705, 3.074, 18.755], [8.113, 1.641, 18.66], [0.964, 6.706, 16.214], [2.347, 8.283, 15.186], [1.895, 6.651, 13.839], [1.079, 6.878, 18.068], [5.923, 3.88, 14.158], [2.189, 3.277, 19.473], [7.598, 3.941, 13.324], [6.283, 7.815, 12.64], [7.872, 7.338, 13.284], [2.718, 1.529, 15.267], [4.478, 3.603, 13.116], [8.131, 8.456, 17.057], [3.444, -0.396, 15.379], [1.017, 1.283, 14.397]]}, "run_times": ["melt and quench of 2 cells with the learned potential PET-MAD, 64 runs (166 atoms): 2,154 to 4,766 s each on 4 vCPUs (AMD EPYC, Intel Xeon).", "r²SCAN relaxation, 128 runs (166 atoms): 99 to 749 s each on 16 vCPUs (AMD EPYC, Intel Xeon).", "HSE06 single point, 4 runs (166 atoms): 464 to 892 s each on 16 vCPUs (AMD EPYC, Intel Xeon)."]}